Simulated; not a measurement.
{"formula": "LiBC2O4F2·2H2O", "space_group": "P2_1/c", "property": "lattice thermal conductivity", "of": {"temperature_K": 300}, "method": {"name": "the phonons' Boltzmann equation with three-phonon, four-phonon and isotope scattering, and wave-like tunnelling between branches, on forces from r²SCAN+rVV10", "program": "The DFT code, phono3py 4.13 and FourPhonon 1.3, with our own scripts for the force constants", "known_error": "In our tests near 300 K, some in PBEsol, crystals that were too anharmonic for this method or had imaginary modes came out at 0.3 to 4 times the measured value."}, "notes": ["The crystal is taken as perfectly ordered, and any mixing of its elements on one kind of site, as in a solid solution, would usually lower the conductivity, and greatly if their masses differ widely.", "An element's sites are numbered in the order in which the structure lists them.", "Wavevectors q are in the reciprocal axes of the conventional cell.", "The remaining notes are on the crystal's structure and ground state.", "The gap in r²SCAN+rVV10 is typically 20 to 30% too narrow, by our tests."], "caution": "Some of these results are doubtful; see the notes after them.", "values": {"conductivity_W_per_m_K": null}, "structure": {"cell": {"a": 9.473, "b": 12.531, "c": 5.291, "beta": 106.06}, "sites": [["Li", "4e", 0.2028, 0.2488, 0.472], ["H", "4e", 0.0993, 0.0932, 0.184], ["H", "4e", 0.2649, 0.0725, 0.2174], ["H", "4e", 0.3396, 0.0951, 0.7714], ["H", "4e", 0.4406, 0.1945, 0.8485], ["B", "4e", 0.3326, 0.6181, 0.9694], ["C", "4e", 0.0904, 0.6576, 0.9351], ["C", "4e", 0.1475, 0.5778, 0.1614], ["O", "4e", 0.0335, 0.1923, 0.6344], ["O", "4e", 0.079, 0.5434, 0.3055], ["O", "4e", 0.1969, 0.679, 0.8303], ["O", "4e", 0.1944, 0.1285, 0.2152], ["O", "4e", 0.2828, 0.5522, 0.1671], ["O", "4e", 0.3392, 0.1719, 0.7933], ["F", "4e", 0.3772, 0.5537, 0.7948], ["F", "4e", 0.4424, 0.686, 0.0995]], "relaxed_in": "r²SCAN+rVV10", "starting_structure": "a calculated one from the Materials Project"}, "ground_state": {"method": "r²SCAN+rVV10", "program": "dft", "energy_above_hull_meV_per_atom": 56, "magnetic_order": "none"}, "notes_on_the_results": {"notes": ["The conductivity isn't settled, since the calculation gives its phonons a mean width of 29.0% of their frequencies, counting none as over 100%, which is too wide for the method, whose limit is 8%. That width may be the method's error, since the crystal has stiff bonds, with phonons up to 3784 cm⁻¹, and where such bonds swing, as in a molecular ion, this method can overstate four-phonon scattering. Without four-phonon scattering, whose calculated rates are unsure once they are so high, the mean width would be 5.3%. The fitted force constants give no imaginary phonon.", "Much of the heat would pass by tunnelling between modes, which this method overestimates in a crystal of weakly bound layers, chains or molecules. The solution itself came to 1.34 W/(m K), as a mean over directions. That and the figures below may be far off, and count as no values. In our tests, crystals that were too anharmonic mostly came out at 0.4 to 0.9 times their measured conductivities, but CuI at 4 times. The force constants were fitted to the forces in 70 randomly displaced supercells, with Born charges found by perturbation theory with r²SCAN.", "By direction, the solution came to 1.72 W/(m K) along a, 1.35 along b and 1.02 along c, and its principal values are 0.95, 1.35 and 1.72. The lowest lies 1° from the normal to a and b. The lowest isn't settled, since much of it is tunnelling between modes, which this method overestimates across weakly bound layers or chains. The middle principal value, 1.35, may be too high, since 91% of it is tunnelling between modes, which this method overestimates across weakly bound chains or molecules.", "The heat capacity is 2.42 MJ/(m³ K). In displacements as large as classical thermal motion's, the cubic forces are 15% of the harmonic ones. The strongest bonds set that figure, which says little of a loosely held atom. Over all the modes, most of which carry little heat, the phonons' widths are on average 29.0% of their frequencies, and would be 5.3% without four-phonon scattering. Four-phonon collisions make 48% of the scattering of those that carry the heat.", "Half of the heat is carried by phonons below 36 cm⁻¹, and nine tenths below 194, in a spectrum that reaches 3784 and whose widest gap runs from 1854 to 3538. Half is carried by free paths of over 2.3 nm, in modes that hold 0.84% of the heat capacity. Half is carried by phonons that are faster than 1.9 km/s, and half by those that live longer than 1.4 ps. These medians follow whichever modes still carry the heat, so more scattering can raise them.", "By frequency, in steps of 50 cm⁻¹ from zero, the shares of the heat are 63, 15, 7, 6, 3 and 2%, with 4% above 300. By branch, counted from the lowest at each wavevector, the first 6 carry 24, 28, 6, 6, 4 and 2%, and the other 186 together 29%.", "These are the 8 modes with the largest shares of the heat on this mesh of 63 wavevectors, each with its number of equivalent wavevectors, its frequency, speed and lifetime, and their joint share: branch 2 at q = (0, 0, 1/7), ×2, 24 cm⁻¹, 2.7 km/s, 4.7 ps, 6.4%; branch 1 at q = (0, 0, 1/7), ×2, 18 cm⁻¹, 2.4 km/s, 5.6 ps, 6.3%; branch 2 at q = (1/3, 0, 0), ×2, 31 cm⁻¹, 2.8 km/s, 2.5 ps, 5.3%; branch 2 at q = (0, 1/3, 0), ×2, 26 cm⁻¹, 2.5 km/s, 3.5 ps, 4.3%; branch 1 at q = (1/3, 0, −1/7), ×2, 27 cm⁻¹, 2.5 km/s, 2.8 ps, 4.2%; branch 1 at q = (0, 1/3, 1/7), ×4, 23 cm⁻¹, 2.4 km/s, 1.6 ps, 3.1%; branch 2 at q = (1/3, 0, −1/7), ×2, 34 cm⁻¹, 2.1 km/s, 2.7 ps, 3.1%; branch 2 at q = (0, 1/3, 1/7), ×4, 29 cm⁻¹, 1.9 km/s, 2.1 ps, 2.5%. The modes nearest Γ also stand for the longer waves that the mesh misses, so their shares, and those of the lowest frequencies, depend on the mesh. The four-phonon rates are sampled at random, so the lifetime and share of a mode that is scattered mostly that way can be far off.", "It would be 19% higher without four-phonon scattering, the same with one isotope of each element, and the same by relaxation times. Tunnelling between modes gives 86% of it, or 1.2 W/(m K), which is left out of the shares of the heat above. Our own correction for the longest sound waves, which phono3py's mesh samples poorly, gives 3% of the conductivity. In grains of 100 nm, whose walls scatter every phonon, it is 1.33 W/(m K), or 99% as much. That includes 1.2 W/(m K) of tunnelling, which was calculated again with the walls' scattering added to the modes' widths. Of the heat in those grains, tunnelling aside, half is carried below 38 cm⁻¹ and nine tenths below 195, and the lowest three branches carry 57%. Tunnelling isn't calculated again for the mean values without four-phonon scattering and with one isotope of each element, but is held at 1.2 W/(m K).", "By the fitted force constants, the lowest optical mode at Γ is 30 cm⁻¹, with 41% of its kinetic energy on O, 37% on F (26% on F2 and 11% on F1) and 10% on C; and the lowest mode of the waves that double the cell, at q = (1/2, 0, 0), is 21 cm⁻¹, moving the atoms mostly along c, with 56% of its kinetic energy on O (11% on O1), 18% on F and 14% on C. Under 40 cm⁻¹ the fit can be off by tens of cm⁻¹, and can hide a weak instability. A mode can be low because its atoms are heavy, so these shares needn't show which atom is held most loosely.", "At 300 K its phonons are strongly damped. Heat then also shifts their frequencies, which is left out, and can change the value by a third or more. The widths and the four-phonon share may be too high, and the conductivity too low, since the crystal has stiff bonds, with phonons up to 3784 cm⁻¹, and where such bonds swing, as in a molecular ion, this method can overstate four-phonon scattering. Hydrogen's zero-point motion is large, and its effect on the force constants is left out. In our test, r²SCAN gave LiH 1.5 times its measured conductivity, and NaH 3 times a pressed pellet's.", "In its harmonic spectrum, by frozen waves, a mode at Γ or on the zone's boundary is too soft, beside the calculation's noise, to be sure of its frequency or that it's real."]}, "run_times": {"this_property": ["Drawing of randomly displaced supercells: 15 s on 4 vCPUs (AMD EPYC).", "r²SCAN+rVV10 single point, 74 runs: from 5 s (192 atoms, 1 k-point) to 2.4 min (320 atoms, 4 k-points) on 16 vCPUs, summing to 38 min.", "r²SCAN DFPT permittivity and Born charges with their ground state (64 atoms, 16 k-points, further k-points of its own for the field's response): 1.7 min on 16 vCPUs (Intel Xeon).", "phono3py and FourPhonon, phonon Boltzmann transport with three-phonon scattering and randomly sampled four-phonon processes, after a fit of force constants to given forces (64 atoms, 63 three-phonon q-points): 27 min on 32 vCPUs (AMD EPYC).", "Together these used 25 vCPU-hours."]}}